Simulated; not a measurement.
{"material": "amorphous SiO₂/largely crystalline HfO₂ with an oxide layer of 75% Sn and 25% Ga", "family": "dipole layers between amorphous silica and largely crystalline hafnia", "design": {"dopant": "Sn", "codopant": "Ga", "share": 25}, "added_cations_1e14_per_cm2": {"Ga": 1.81, "Sn": 5.44}, "method": "Learned potentials made this structure. NEP89 quenched the two films, and PET-MAD relaxed them, and then, with every mass set to 25 u, melted the middle of the stack at 5000 K, held it at 3200 K for 4.5 ps, cooled it to 1400 K in 9 ps and then to 100 K, and relaxed it. r²SCAN at 500 eV (PAW, Γ point, dipole correction) then relaxed it for up to 12 steps, towards 0.12 eV/Å. Atoms tagged 0 stayed where the potentials put them, and those tagged 2 moved as one body. The undoped stacks' and crystalline oxides' values were calculated beforehand in the DFT code, with the same PAW files. A threshold shift is the vacuum step of a blank, which is the same stack with a layer of HfO₂, less this stack's.", "check_against_measurements": "This method missed its check: for six elements, differences between mean shifts were 0.32 V off, where 0.25 was allowed and predicting no change gives 0.44. That supports a large change's direction, and not its size. The other quantities are unchecked. No measured shift was compared for Ga. No measured shift was compared for Sn.", "limits": "There is no silicon channel, gate metal or fixed charge, and the layer was put at the interface by hand. The potentials have no explicit long-range electrostatics. PET-MAD's energies favour large dipoles more than r²SCAN's do, so it probably exaggerates differences between layers. The slab's free faces can set its gap. The melt's height is fixed by an assumed volume for each oxide, which the added thickness mostly repeats.", "note": "This is one small glass. Its step scatters from glass to glass by 0.6 to 1.2 V, depending on the layer, so only the mean of many is a prediction. A state's shares are as the DFT code divides it among the atoms, and another division would give other shares.", "zero_of_the_shifts": "The blank only adds HfO₂ to HfO₂, which should shift nothing, yet its vacuum step lies 0.26 ± 0.05 V from that of the stack with no layer, for an unknown cause. So the zero of these shifts is unsure by about that much, and those from the blank were mostly more negative than the measured ones.", "threshold_shift_of_all_cells_V": {"mean": 0.114, "standard_error": 0.069, "cells": 120, "mean_from_the_stack_with_no_layer": 0.375}, "r2SCAN": {"vacuum_step_hafnia_less_silica_eV": -1.365, "slab_gap_eV": 2.218, "highest_filled_state_shares": {"O": 0.95, "Si": 0.0, "Hf": 0.04, "Sn": 0.0, "Ga": 0.0}, "lowest_empty_state_shares": {"O": 0.56, "Si": 0.03, "Hf": 0.02, "Sn": 0.38, "Ga": 0.01}, "threshold_shift_V": 0.818, "largest_force_left_eV_per_angstrom": 0.114, "dopants": {"Ga": {"effective_coordination_number": 4.06, "oxygen_bond_angstrom": 1.868, "share_of_its_oxygens_on_Si": 0.33, "share_of_its_oxygens_on_Hf": 0.44}, "Sn": {"effective_coordination_number": 4.54, "oxygen_bond_angstrom": 2.004, "share_of_its_oxygens_on_Si": 0.55, "share_of_its_oxygens_on_Hf": 0.32}}, "Si_O_Si_bridges": 39, "oxygens_on_one_Si": 18, "O_O_bonds": 0}, "structure_from_the_learned_potentials": {"cell_angstrom": [10.5, 10.5, 29.0], "elements": "O O Si Si O O O O O Si O O O Si Si Si O O Si O Si O O Si O Si O Si O O O O O O O Si Si O Si O Si Si Si O O O Si Si O Si O O O O Si O O Si O O O O O O Si O O O O O Si O Hf O O O O Hf Hf Hf O O O O O Hf O Hf O Hf O O O O Hf Hf O O Hf O O O Hf Hf Hf O O O O Hf O O Hf O O Hf Hf O O O O O O O O Hf O Hf O O O O Hf O O O Hf Hf O Hf O O Hf O Sn O O O O O Sn Ga O O O O O O O Ga Sn O O Sn O Sn Sn", "tags": "01011100010100111110101100111011011000000010000101000001101110110101001122121222111121212111222212121112122211222112112212211112111212212221121211111111111111111111111", "positions_angstrom": [[4.548, 9.423, 6.173], [9.914, 3.477, 9.247], [1.286, 8.733, 8.782], [0.422, 2.259, 9.698], [3.296, 4.613, 15.555], [3.599, 0.31, 10.098], [8.358, 1.677, 8.344], [8.595, 7.397, 7.637], [8.01, 4.345, 7.449], [4.395, 6.628, 10.171], [7.079, 8.586, 5.684], [10.097, 1.159, 10.552], [4.397, 6.359, 8.56], [4.321, 5.8, 7.064], [4.019, 9.688, 11.197], [3.984, 0.542, 16.727], [9.429, 2.908, 13.194], [9.283, 6.758, 12.963], [9.337, 5.988, 11.515], [0.946, 1.65, 8.326], [9.383, 7.696, 9.048], [2.76, 8.645, 8.095], [6.39, 1.214, 9.808], [9.368, 6.015, 14.419], [8.089, 6.135, 5.457], [7.242, 4.876, 6.104], [10.06, 9.698, 12.247], [3.37, 1.914, 9.786], [2.85, 9.414, 12.249], [6.336, 0.711, 5.202], [4.539, 8.256, 10.552], [2.991, 6.077, 10.804], [6.229, 2.314, 7.241], [6.274, 6.342, 13.044], [4.673, 9.593, 16.759], [0.662, 1.818, 6.715], [0.393, 9.435, 6.108], [3.767, 2.085, 8.175], [6.037, 2.273, 5.643], [2.039, 2.406, 6.139], [8.977, 3.139, 7.912], [6.831, 1.205, 8.241], [10.216, 10.046, 10.68], [0.237, 0.528, 5.809], [6.647, 10.227, 7.62], [4.456, 2.57, 5.502], [3.451, 2.866, 6.758], [0.233, 10.356, 13.593], [1.895, 8.942, 5.666], [1.943, 5.585, 11.959], [9.952, 2.892, 6.63], [6.951, 3.549, 5.132], [3.434, 4.455, 7.04], [9.718, 8.455, 5.514], [8.378, 7.651, 6.049], [1.906, 2.513, 10.308], [2.152, 4.126, 12.586], [3.227, 8.516, 6.521], [9.5, 0.182, 14.655], [0.397, 5.559, 11.364], [2.434, 0.534, 17.364], [3.613, 6.975, 6.193], [4.339, 2.76, 10.745], [5.653, 5.73, 10.685], [6.135, 9.835, 6.123], [8.813, 6.767, 10.209], [0.512, 7.299, 8.959], [9.181, 9.198, 9.737], [0.296, 9.447, 7.721], [5.799, 5.492, 6.498], [6.544, 5.216, 11.951], [1.195, 9.577, 10.142], [1.403, 0.021, 22.338], [5.238, 8.775, 21.859], [3.822, 5.758, 18.077], [0.035, 0.025, 23.811], [5.835, 6.918, 16.108], [9.24, 1.77, 23.439], [1.403, 7.021, 22.337], [9.24, 8.769, 23.441], [9.412, 4.627, 18.534], [7.932, 9.585, 17.184], [2.768, 7.418, 15.76], [1.341, 6.51, 19.957], [5.283, 7.024, 23.817], [4.37, 7.593, 17.151], [8.095, 0.02, 23.867], [3.125, 5.419, 19.97], [2.515, 1.771, 22.055], [7.658, 3.698, 18.293], [2.254, 3.223, 17.692], [6.332, 10.352, 20.173], [0.036, 7.024, 23.812], [8.095, 3.521, 23.866], [3.988, 8.769, 23.442], [6.652, 7.021, 22.344], [4.139, 0.934, 15.127], [10.488, 5.277, 21.854], [9.496, 1.345, 19.965], [7.763, 1.771, 22.055], [0.187, 1.971, 18.531], [8.556, 7.234, 19.236], [0.841, 3.015, 13.59], [1.403, 3.521, 22.338], [4.416, 9.003, 20.0], [8.094, 7.02, 23.868], [5.284, 0.023, 23.816], [7.764, 5.272, 22.054], [0.118, 8.398, 17.756], [2.364, 2.07, 19.328], [7.766, 8.77, 22.055], [5.284, 3.523, 23.818], [3.987, 5.27, 23.444], [4.66, 8.61, 14.06], [1.631, 3.63, 20.306], [3.988, 1.77, 23.444], [4.122, 3.941, 17.167], [3.919, 7.069, 20.543], [10.489, 8.775, 21.855], [5.237, 5.276, 21.86], [0.846, 5.515, 17.124], [0.035, 3.522, 23.81], [2.843, 3.522, 23.866], [8.662, 2.98, 16.489], [6.629, 3.509, 20.165], [5.558, 1.783, 19.647], [9.131, 10.031, 19.83], [6.652, 0.02, 22.344], [7.784, 1.782, 18.911], [4.067, 3.338, 19.505], [0.819, 2.744, 15.491], [2.843, 0.02, 23.866], [10.346, 6.522, 18.649], [10.488, 1.776, 21.853], [2.516, 8.771, 22.051], [5.722, 8.156, 18.785], [9.239, 5.271, 23.44], [6.652, 3.521, 22.344], [5.237, 1.776, 21.86], [0.256, 3.496, 17.158], [6.767, 1.548, 13.707], [2.842, 7.021, 23.865], [7.67, 8.956, 18.987], [2.515, 5.271, 22.053], [5.588, 10.42, 14.178], [1.142, 1.107, 13.201], [8.118, 5.007, 14.668], [5.22, 0.075, 12.116], [8.116, 4.924, 11.599], [1.007, 9.21, 14.455], [2.678, 8.347, 13.904], [6.088, 7.396, 14.421], [0.296, 5.218, 14.56], [3.844, 0.558, 19.824], [3.009, 8.537, 18.603], [7.095, 9.045, 14.417], [2.135, 6.598, 13.234], [6.114, 4.099, 17.22], [6.179, 3.72, 12.525], [1.875, 5.761, 15.515], [8.786, 9.092, 15.543], [9.249, 7.203, 15.54], [4.772, 1.723, 17.574], [1.419, 9.64, 18.424], [1.222, 0.28, 20.074], [5.923, 1.989, 11.583], [8.054, 3.016, 14.553]]}, "structure_after_r2SCAN": {"cell_angstrom": [10.5, 10.5, 29.0], "elements": "O O Si Si O O O O O Si O O O Si Si Si O O Si O Si O O Si O Si O Si O O O O O O O Si Si O Si O Si Si Si O O O Si Si O Si O O O O Si O O Si O O O O O O Si O O O O O Si O Hf O O O O Hf Hf Hf O O O O O Hf O Hf O Hf O O O O Hf Hf O O Hf O O O Hf Hf Hf O O O O Hf O O Hf O O Hf Hf O O O O O O O O Hf O Hf O O O O Hf O O O Hf Hf O Hf O O Hf O Sn O O O O O Sn Ga O O O O O O O Ga Sn O O Sn O Sn Sn", "tags": "01011100010100111110101100111011011000000010000101000001101110110101001122121222111121212111222212121112122211222112112212211112111212212221121211111111111111111111111", "positions_angstrom": [[4.548, 9.423, 6.173], [9.917, 3.456, 9.252], [1.286, 8.733, 8.782], [0.402, 2.217, 9.7], [3.114, 4.35, 15.311], [3.602, 0.194, 10.038], [8.358, 1.677, 8.344], [8.595, 7.397, 7.637], [8.01, 4.345, 7.449], [4.374, 6.487, 10.17], [7.079, 8.586, 5.684], [10.058, 1.127, 10.549], [4.397, 6.359, 8.56], [4.321, 5.8, 7.064], [4.006, 9.54, 11.123], [3.814, 0.272, 16.529], [9.264, 2.682, 13.013], [9.202, 6.673, 12.891], [9.288, 5.922, 11.438], [0.946, 1.65, 8.326], [9.379, 7.689, 9.035], [2.76, 8.645, 8.095], [6.4, 1.19, 9.804], [9.225, 5.844, 14.298], [8.089, 6.135, 5.457], [7.242, 4.876, 6.104], [9.944, 9.582, 12.205], [3.356, 1.813, 9.778], [2.83, 9.231, 12.16], [6.336, 0.711, 5.202], [4.55, 8.101, 10.534], [2.955, 5.953, 10.783], [6.229, 2.314, 7.241], [6.194, 6.259, 12.899], [4.452, 9.327, 16.753], [0.662, 1.818, 6.715], [0.393, 9.435, 6.108], [3.767, 2.085, 8.175], [6.037, 2.273, 5.643], [2.039, 2.406, 6.139], [8.977, 3.139, 7.912], [6.831, 1.205, 8.241], [10.17, 10.011, 10.67], [0.237, 0.528, 5.809], [6.647, 10.227, 7.62], [4.456, 2.57, 5.502], [3.451, 2.866, 6.758], [0.155, 10.145, 13.573], [1.895, 8.942, 5.666], [1.869, 5.418, 11.881], [9.952, 2.892, 6.63], [6.951, 3.549, 5.132], [3.434, 4.455, 7.04], [9.718, 8.455, 5.514], [8.378, 7.651, 6.049], [1.895, 2.398, 10.32], [2.026, 3.95, 12.48], [3.227, 8.516, 6.521], [9.482, -0.075, 14.698], [0.339, 5.481, 11.271], [2.218, 0.338, 17.032], [3.613, 6.975, 6.193], [4.305, 2.605, 10.818], [5.578, 5.484, 10.63], [6.135, 9.835, 6.123], [8.779, 6.749, 10.168], [0.512, 7.299, 8.959], [9.151, 9.188, 9.696], [0.296, 9.447, 7.721], [5.799, 5.492, 6.498], [6.526, 5.079, 11.893], [1.163, 9.572, 10.142], [1.047, -0.232, 22.077], [4.882, 8.522, 21.598], [3.598, 5.476, 17.881], [-0.322, -0.228, 23.55], [5.707, 6.649, 16.032], [8.884, 1.518, 23.177], [1.046, 6.768, 22.076], [8.884, 8.516, 23.18], [9.125, 4.468, 18.208], [7.559, 9.391, 17.048], [2.647, 7.172, 15.614], [0.901, 6.254, 19.602], [4.927, 6.771, 23.556], [4.187, 7.293, 17.005], [7.738, -0.232, 23.606], [2.669, 5.163, 19.677], [2.159, 1.518, 21.794], [7.383, 3.47, 18.018], [1.995, 3.029, 17.498], [5.985, 10.139, 19.942], [-0.321, 6.771, 23.551], [7.738, 3.268, 23.604], [3.631, 8.516, 23.181], [6.295, 6.768, 22.082], [4.102, 0.59, 14.937], [10.131, 5.024, 21.593], [9.186, 1.108, 19.685], [7.407, 1.518, 21.794], [-0.101, 1.731, 18.239], [8.278, 7.058, 18.884], [0.677, 2.796, 13.409], [1.046, 3.268, 22.076], [3.975, 8.727, 19.789], [7.738, 6.767, 23.607], [4.927, -0.23, 23.555], [7.407, 5.019, 21.793], [-0.246, 8.403, 17.275], [2.049, 1.827, 19.104], [7.409, 8.517, 21.794], [4.927, 3.27, 23.556], [3.631, 5.017, 23.182], [4.641, 8.355, 14.005], [1.262, 3.39, 20.045], [3.632, 1.517, 23.183], [3.873, 3.682, 16.943], [3.416, 6.808, 20.336], [10.132, 8.522, 21.594], [4.881, 5.023, 21.599], [0.674, 5.308, 16.845], [-0.322, 3.269, 23.549], [2.486, 3.269, 23.604], [8.428, 2.811, 16.21], [6.332, 3.27, 19.889], [5.242, 1.55, 19.414], [8.765, 9.808, 19.66], [6.296, -0.233, 22.083], [7.511, 1.559, 18.628], [3.742, 3.06, 19.322], [0.653, 2.515, 15.294], [2.486, -0.232, 23.605], [10.008, 6.328, 18.217], [10.131, 1.523, 21.592], [2.16, 8.518, 21.79], [5.379, 7.82, 18.734], [8.883, 5.018, 23.178], [6.295, 3.268, 22.082], [4.88, 1.523, 21.598], [0.015, 3.299, 16.902], [6.67, 1.318, 13.572], [2.486, 6.768, 23.604], [7.29, 8.741, 18.83], [2.159, 5.018, 21.792], [5.617, 10.124, 14.062], [1.06, 0.89, 13.142], [7.929, 4.888, 14.457], [5.216, -0.148, 12.028], [8.086, 4.832, 11.482], [0.98, 8.977, 14.341], [2.663, 8.157, 13.799], [6.116, 7.171, 14.392], [0.104, 4.971, 14.354], [3.496, 0.289, 19.555], [2.601, 8.239, 18.355], [7.126, 8.804, 14.384], [2.045, 6.387, 13.2], [5.863, 3.824, 16.92], [6.269, 3.561, 12.54], [1.733, 5.542, 15.22], [8.809, 8.868, 15.671], [9.083, 6.924, 15.514], [4.529, 1.497, 17.365], [1.158, 9.494, 18.057], [0.881, 0.021, 19.772], [5.89, 1.808, 11.597], [7.822, 2.92, 14.279]]}, "run_times": ["melt and quench of 2 cells with the learned potential PET-MAD, 64 runs (167 atoms): 2,105 to 6,058 s each on 4 vCPUs (AMD EPYC, Intel Xeon).", "r²SCAN relaxation, 128 runs (167 atoms): 113 to 1,350 s each on 16 vCPUs (AMD EPYC, Intel Xeon).", "HSE06 single point, 4 runs (167 atoms): 551 to 1,048 s each on 16 vCPUs (Intel Xeon)."]}